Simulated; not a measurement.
{"formula": "Ca3Sn2S7", "space_group": "Ima2", "property": "Bader charges", "method": {"name": "r²SCAN+rVV10, with Bader's analysis of the density", "program": "our DFT code", "known_error": "In our tests on over 100 crystals, our DFT code's and VASP's mean charges of an element differed by 0.01 e in the median, and by about 0.3 e at most, in perchlorates, where our DFT code's match a calculation with all the electrons."}, "notes": ["Sites are numbered by element in the order of the structure's list, and are given only where an element's atoms differ by 0.05 e or more.", "A Bader charge is not an oxidation state: in a salt it's usually smaller, and in an alloy it also counts how the atoms share the space.", "Our own script averages the atoms' charges, and gives any maximum of the density on a bond between two like atoms of a non-metal or metalloid to those atoms.", "The values leave out spin–orbit coupling.", "The remaining notes are on the crystal's structure and ground state.", "The gap in r²SCAN+rVV10 is typically 20 to 30% too narrow, by our tests."], "caution": "The crystal's structure or ground state is in some doubt; see the notes after the results.", "values": {"mean_charges_e": {"Ca": 1.56, "Sn": 1.59, "S": -1.12}, "charges_of_unlike_sites_e": {"S1": -1.19, "S2": -1.15, "S3": -1.05, "S4": -1.06, "S5": -1.1, "S6": -1.12, "S7": -1.16, "S8": -1.18}, "mean_basin_volumes_Å3": {"Ca": 13.9, "Sn": 18.5, "S": 33.8}}, "structure": {"cell": {"a": 27.494, "b": 6.474, "c": 14.204}, "sites": [["Ca", "4a", 0, 0, 0], ["Ca", "4b", 0.25, 0.0014, 0.2824], ["Ca", "8c", 0.107, 0.4976, 0.2363], ["Ca", "8c", 0.1718, 0.0026, 0.0144], ["Sn", "4a", 0, 0, 0.2422], ["Sn", "4b", 0.25, 0.0796, 0.6006], ["Sn", "8c", 0.1071, 0.5645, 0.9266], ["S", "4b", 0.25, 0.243, 0.4477], ["S", "4b", 0.25, 0.7149, 0.6047], ["S", "8c", 0.04, 0.7522, 0.3455], ["S", "8c", 0.046, 0.2175, 0.1458], ["S", "8c", 0.0955, 0.2052, 0.9134], ["S", "8c", 0.0965, 0.7379, 0.0727], ["S", "8c", 0.1724, 0.7434, 0.8492], ["S", "8c", 0.1831, 0.2477, 0.6776]], "relaxed_in": "r²SCAN+rVV10", "starting_structure": "a calculated one from the Materials Project"}, "ground_state": {"method": "r²SCAN+rVV10", "program": "our DFT code", "energy_above_hull_meV_per_atom": 55, "magnetic_order": "none"}, "notes_on_the_results": {"notes": ["The remaining notes are on the crystal's structure and ground state.", "Learned potentials relaxed some other structures of this formula and put them higher, and DFT didn't calculate them, so one may still be lower."]}, "run_times": {"this_property": ["Our DFT code, r²SCAN+rVV10 single point with Bader charges (48 atoms, 40 k-points): 95 s on 16 vCPUs (Intel Xeon)."]}}